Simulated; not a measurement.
{"formula": "C8H7CuF3N4O4S", "space_group": "Cc", "property": "band gap", "method": {"name": "HSE06, without phonons or spin–orbit coupling", "program": "dft", "known_error": "In our tests on nine magnetic oxides of copper, HSE06's gap was always wider than the measured one, by 1.4 eV on average."}, "notes": ["Excitations within a partly filled d shell can absorb light far below this gap.", "Coordinates of k are in the reciprocal axes of the conventional cell.", "The remaining notes are on the crystal's structure and ground state.", "r²SCAN binds monovalent Cu in oxides too weakly against divalent Cu and the metal, by about 0.1 eV for each Cu atom in our test against measurement. So it makes Cu₂O unstable against CuO and Cu, though the real one is stable.", "r²SCAN+rVV10 can choose the wrong magnetic order, or give one to a crystal that really has none."], "values": {"band_gap_eV": 4.45, "gap_type": "direct", "valence_top_at": "zone-boundary point k = (0.5, 0.5, −0.5)", "conduction_bottom_at": "zone-boundary point k = (0.5, 0.5, −0.5)", "least_direct_gap_eV": 4.45, "sizes_of_the_largest_moments_within_atomic_spheres_μB": {"Cu": 0.74}}, "structure": {"cell": {"a": 13.041, "b": 13.958, "c": 6.688, "beta": 109.03}, "sites": [["Cu", "4a", -0.0056, 0.0034, -0.0086], ["C", "4a", 0.088, 0.2036, 0.1583], ["C", "4a", 0.1021, 0.4183, 0.369], ["C", "4a", 0.1105, 0.1874, 0.4923], ["C", "4a", 0.1441, 0.4896, 0.8923], ["C", "4a", 0.1733, 0.3429, 0.3824], ["C", "4a", 0.254, 0.4776, 0.9278], ["C", "4a", 0.2828, 0.3601, 0.4178], ["C", "4a", 0.3222, 0.0897, 0.0909], ["O", "4a", -0.0016, 0.065, 0.7408], ["O", "4a", 0.2491, 0.2581, 0.9553], ["O", "4a", 0.3718, 0.1828, 0.7934], ["O", "4a", 0.4416, 0.2412, 0.1597], ["N", "4a", 0.0469, 0.1211, 0.1839], ["N", "4a", 0.0596, 0.1113, 0.3938], ["N", "4a", 0.1303, 0.2474, 0.3491], ["N", "4a", 0.3221, 0.4494, 0.44], ["H", "4a", 0.0168, 0.4037, 0.3392], ["H", "4a", 0.0907, 0.2328, 0.0112], ["H", "4a", 0.0925, 0.4276, 0.8808], ["H", "4a", 0.1343, 0.2021, 0.6593], ["H", "4a", 0.2886, 0.4064, 0.9465], ["H", "4a", 0.3391, 0.3016, 0.4277], ["H", "4a", 0.4677, 0.3711, 0.2144], ["S", "4a", 0.3494, 0.2054, 0.9863], ["F", "4a", 0.2323, 0.0498, 0.9611], ["F", "4a", 0.3094, 0.103, 0.2796], ["F", "4a", 0.4051, 0.0292, 0.1158]], "relaxed_in": "r²SCAN+rVV10", "starting_structure": "a measured one from the Crystallography Open Database"}, "ground_state": {"method": "r²SCAN+rVV10", "program": "dft", "energy_above_hull_meV_per_atom": 299, "band_gap_eV": 1.9, "magnetic_order": "antiferromagnetic"}, "run_times": {"this_property": ["HSE06 single point with band energies (56 atoms, 12 k-points, bands at 4 k-points, spin-polarised): 2.4 min on 16 vCPUs (AMD EPYC)."]}}